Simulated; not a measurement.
{"formula": "Li2MgCdCl6", "space_group": "R3", "property": "relaxed structure and formation energy", "method": {"name": "r²SCAN", "program": "dft", "known_error": "On oxides and halides in our tests, it missed measured formation enthalpies by 0.07 eV per atom and volumes by 1% on average. Its competing phases and elements may have used any of our builds. Put on one zero, their energies agreed within 0.13 meV per atom in nine of ten, but about one magnetic run in fifty ended in another state."}, "notes": ["A learned potential took the relaxation's first steps, and DFT finished it. No distortion of lower symmetry was looked for, except any that an order of spins or orbitals brings, so the crystal may be unstable against one.", "The hull is built from a list of measured and predicted phases of these elements, in the same method. Most of those were relaxed by a learned potential and then loosely by DFT, which in a few left the potential's cell as it was.", "A label such as Li1 counts that element's sites, in the structure's order.", "The formation energy is relative to bcc Li, hcp Mg, hcp Cd and Cl₂ molecules.", "Our list of phases has no other structure of this formula, so none was compared.", "The gap of a halide in r²SCAN is typically 25 to 35% too narrow, by our tests."], "values": {"formation_energy_eV_per_atom": -1.871, "energy_above_hull_meV_per_atom": 23, "cohesive_energy_eV_per_atom": 3.24, "band_gap_eV": 4.66, "gap_is_direct": false, "least_direct_gap_eV": 4.73, "density_g_per_cm3": 2.9, "volume_Å3_per_atom": 20.8, "magnetic_order": "none", "dimensions_of_bonding": 3, "is_polar": true, "nearest_neighbours_Å": {"Li–Cl": 2.49, "Mg–Cl": 2.49, "Cd–Cl": 2.59}, "neighbours": {"Li1": "6 Cl (3 at 2.49 and 3 at 2.65 Å) [LiCl₆ octahedron, angles 84 to 99°]", "Li2": "6 Cl (3 at 2.49 and 3 at 2.68 Å) [LiCl₆ octahedron, angles 79 to 100°]", "Mg": "6 Cl (3 at 2.49 and 3 at 2.55 Å) [MgCl₆ octahedron, angles 84 to 97°]", "Cd": "6 Cl (3 at 2.59 and 3 at 2.70 Å) [CdCl₆ octahedron, angles 83 to 99°]", "Cl1": "2 Li at 2.49 and 2.68 Å, 1 Mg at 2.55 Å and 1 Cd at 2.59 Å", "Cl2": "1 Mg at 2.49 Å, 2 Li at 2.49 and 2.65 Å and 1 Cd at 2.70 Å"}, "shortest_distances_of_other_pairs_Å": {"Li–Cd": 3.42, "Li–Mg": 3.44}, "lowest_mixture_of_other_formulas": [{"formula": "Li2MgCl4", "space_group": "Imma", "share_of_atoms": 0.7, "formation_energy_eV_per_atom": -2.116, "structure_is_from": "the Materials Project"}, {"formula": "CdCl2", "space_group": "R-3m", "share_of_atoms": 0.3, "formation_energy_eV_per_atom": -1.378, "structure_is_from": "the Materials Project"}], "energy_above_that_mixture_meV_per_atom": 23}, "structure": {"cell": {"a": 6.401, "c": 17.587}, "sites": [["Li", "3a", 0, 0, 0], ["Li", "3a", 0, 0, 0.495], ["Mg", "3a", 0, 0, 0.6906], ["Cd", "3a", 0, 0, 0.1945], ["Cl", "9b", 0.0097, 0.312, 0.5985], ["Cl", "9b", 0.0153, 0.6723, 0.7618]], "relaxed_in": "r²SCAN", "before_relaxation": {"source": "a calculated one from the Alexandria database", "space_group": "R3", "cell": {"a": 6.466, "c": 17.72}, "sites": [["Li", "3a", 0, 0, 0], ["Li", "3a", 0, 0, 0.4942], ["Mg", "3a", 0, 0, 0.6903], ["Cd", "3a", 0, 0, 0.1947], ["Cl", "9b", 0.0104, 0.3105, 0.5974], ["Cl", "9b", 0.0163, 0.6726, 0.7604]]}}, "notes_on_the_results": {"notes": ["Through its 6 Cl, Li1 shares a face with 1 Cd, edges with 3 Mg, and corners with 6 Li (Li–Cl–Li 130 to 135°) and 3 Cd. Through its 6 Cl, Li2 shares a face with 1 Mg, edges with 3 Cd, and corners with 6 Li (Li–Cl–Li 130 to 135°) and 3 Mg. Through its 6 Cl, Mg shares a face with 1 Li, edges with 3 Li, and corners with 3 Li and 6 Cd. Through its 6 Cl, Cd shares a face with 1 Li, edges with 3 Li, and corners with 3 Li and 6 Mg.", "No moments survive from a start with parallel spins.", "The band gap is indirect, from a point near k = (0.29, −0.12, 0.07) to Γ. At their nearest, the two edges' k-points lie 0.29 Å⁻¹ apart. The least direct gap lies at Γ. Here k is in the reciprocal axes of the conventional cell."]}, "run_times": {"relaxation_and_ground_state": ["The learned potential PET-MAD, first guess at the structure, which DFT may not use (10 atoms): 19 s on 4 vCPUs (AMD EPYC).", "r²SCAN single point, 2 runs (10 atoms): 16 s (4×4×4 k-mesh, spin-polarised) and 21 s (6×6×6 k-mesh) on 4 vCPUs (Intel Xeon).", "r²SCAN relaxation (10 atoms, 4×4×4 k-mesh, 5 steps): 14 s on 4 vCPUs (Intel Xeon).", "r²SCAN single point with band energies, 2 runs (10 atoms, 4×4×4 k-mesh): 15 s (bands at 18 k-points) and 25 s (bands at 69 k-points) on 4 vCPUs (Intel Xeon).", "Together these used 7.3 vCPU-minutes."]}}